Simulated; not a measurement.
{"formula": "Ca2ZrO4", "space_group": "Pbam", "property": "point defect", "of": {"defect": "Pm on Ca's site"}, "method": {"name": "r²SCAN supercell at one k-point, searched from several starting structures in PBEsol, relaxed in VASP, given its energies by single points in our DFT code, corrected for its size, and set against HSE06's band edges, with the 4f electrons of Pm held in the core, as many as Pm³⁺ has", "program": "VASP 6.6.1 for the supercells' structures, with our DFT code for their energies, our DFT code for the band edges and the permittivity, and pydefect 0.10.1 for the correction", "known_error": "This sort of defect wasn't checked systematically, but donors' levels deeper than 0.1 eV were 0.4 eV from measured ones on average, and anion vacancies' 0.6 eV; any level at which the 4f shell of Pm gains or loses an electron is missing, and so is any charge that needs one; formation energies were 0.5 eV off for Schottky and Frenkel pairs, nearly all in halides, and a like calculation of neutral oxygen vacancies was 0.8 eV off. All those tests but the oxygen vacancies' had VASP's energies for the supercells, and not our DFT code's. The cells weren't relaxed again in our DFT code, which would usually change the energies only slightly. A capture's relaxation and emission peak are more sensitive to that."}, "notes": ["Charges from +1 to −1 were calculated, in a supercell of 84 atoms whose images lie 11.4 Å apart. There, at one mean-value k-point, away from Γ, VASP relaxed eleven defect structures with PBEsol, and then, with r²SCAN, the best at each charge that the defect held. A relaxation stops, often at its first step in the second functional, once it is predicted to gain under 4 meV more in the first or 8 meV in the second, and that gain is counted. One that runs out of steps may have up to 50 meV left. The size correction (after Kumagai and Oba) uses a static permittivity of 13 to 25 by axis.", "The remaining notes are on the crystal's structure and ground state.", "The gap in r²SCAN is typically 20 to 30% too narrow, by our tests."], "caution": "Some of these results are doubtful; see the notes after them.", "structure": {"cell": {"a": 5.716, "b": 9.854, "c": 3.289}, "sites": [["Ca", "4g", 0.0667, 0.3197, 0], ["Zr", "2b", 0, 0, 0.5], ["O", "4g", 0.2293, 0.0439, 0], ["O", "4h", 0.1389, 0.8055, 0.5]], "relaxed_in": "r²SCAN", "starting_structure": "a calculated one from the Open Quantum Materials Database"}, "values": {"host_band_gap_eV": 5.46, "stable_charges": [1, 0], "further_charges_may_be_stable": true, "transition_levels": [{"charges": "+1/0", "above_valence_band_eV": 4.84, "below_conduction_band_eV": 0.63, "kind": "electron localised at the defect"}], "formation_energy_with_fermi_level_at_valence_band_top_eV": {"+1": -4.25, "0": 0.58, "-1": 6.13}, "formation_energy_with_fermi_level_in_mid_gap_eV": -1.52, "growth_for_these_energies": {"favours_the_defect": "most", "chemical_potentials_from_elements_at_0_K_eV": {"Pm": -0.68, "Ca": -0.81}, "in_equilibrium_with": ["solid CaZrO₃ from the Materials Project", "solid Pm₂O₃ from the Materials Project", "solid Zr₂O from OQMD"]}, "unpaired_electrons_outside_4f_shells": {"+1": 0, "0": 1}, "capture_of_a_carrier": {"charge_before": 0, "captures": "hole", "zero_phonon_line_eV": 4.84, "relaxation_energy_eV": 0.98, "mean_phonon_energy_meV": 65, "huang_rhys_factor": 15.0, "classical_barrier_to_nonradiative_capture_eV": 3.81, "emission_peak_if_radiative_eV": 3.86, "emission_width_at_300_K_eV": 0.64}}, "ground_state": {"method": "r²SCAN", "program": "our DFT code", "energy_above_hull_meV_per_atom": 0, "magnetic_order": "none"}, "notes_on_the_results": {"notes": ["Aligned by the mean electrostatic potential, HSE06's valence-band top lies 0.74 eV below r²SCAN's, and its conduction-band bottom 0.37 eV above r²SCAN's, whose gap is 4.36 eV with the supercell's settings. Unless it is said below, a deep level stays put while those edges move, so its depth changes by that edge's shift.", "The formation energies and levels are from single points in our DFT code with r²SCAN, at the same k-point, on the structures that VASP relaxed: the perfect cell's and the defect's at charges of +1, 0 and −1, and also as the trapped electron distorts it. The elements' energies are our DFT code's too, as the chemical potentials are. The structures, the spins, the orbitals that decide which states count and the relaxation that follows a capture are VASP's. So are r²SCAN's own gap and band edges above, and the energy by which the perfect crystal traps a carrier, which therefore compares only roughly with the energies here. Our DFT code holds the 4f electrons of Pm in the core too, with an f projector that was set by agreement with VASP.", "At the level (+1/0) the electron is localised on a single Zr (one with 6 O neighbours). Its energy is taken from the orbital that it fills, in the distorted cell with that orbital empty, since r²SCAN would spread it out, and moves with the conduction-band bottom from r²SCAN to HSE06. It isn't known whether the defect can turn negative, since no starting structure put a second electron into the first one's distortion.", "At a charge of +1, it has 7 O at 2.34 to 2.78 Å, where Ca had 7 O at 2.35 to 2.87 Å. At a charge of 0 the defect has the localised electron. 63% of its orbital is on one Zr, with 14% in all on two more Zr nearby. The first Zr's 6 bonds to O, of 2.05 to 2.18 Å, lengthen by between 0.01 and 0.11 Å.", "At a charge of 0 the defect can capture a hole from the valence-band top, which frees 4.84 eV. The atoms then move, by 1.3 amu^½ Å in mass-weighted distance, and give 0.98 eV to phonons, so the emission peaks at 3.86 eV. Of that relaxation, 0.37 eV is the correction for the cell's size, mostly for the ions' polarisation beyond it. The motion and its forces are only those within the cell. By the forces that set off that motion, the phonons' mean energy is 65 meV, and so the Huang–Rhys factor is 15. That makes the band 0.59 eV wide at half its height in the cold, and 0.64 eV at 300 K. The two states' parabolas cross 3.8 eV up, which is the classical barrier to capture without light. Any error in HSE06's gap passes into these energies. Stiff modes rule the phonons' mean energy, so the Huang–Rhys factor is a lower bound. This isn't the light of a transition within Pm's own d or f shells, which wasn't calculated. The hole is taken from its band's edge, though by this method it first traps itself in this crystal, by 0.45 eV, which would lower the zero-phonon line by as much. In our tests in GaN, this method's emission peaks were 0.15 to 0.9 eV too low.", "The 4f electrons of Pm are held in the core, so any band edge, level or trapping that they would bring is left out. At a charge of −1 the extra electrons spread widely from each of the search's usual starting structures that settled in PBEsol, whose conduction band lies too low. So four distorted starting structures were relaxed again at a k-point where that band lies 0.32 eV higher. The lowest structure that kept those electrons localised was relaxed in r²SCAN at the usual k-point, and kept them there too.", "By this method an electron also traps itself in the perfect crystal, by 0.38 eV, so no more than the rest of its depth binds it to the defect.", "O₂ is taken as no richer than at 1000 K and 1 bar, and all else is at 0 K. With the Fermi level less than 4.25 eV above the valence-band top its energy is below zero, so it would form until it had pushed the Fermi level back.", "Only the nearest neighbours are listed, so longer bonds may be left out. HSE06 often makes so wide a gap too narrow, by a few tenths of an eV or, in the widest, by over 2 eV, so levels may lie further from one edge or both than is given, and one just inside the true gap may be missed. The edges' error also passes into the formation energies of charged states, and of those with a shallow or localised carrier.", "The remaining notes are on the crystal's structure and ground state.", "Learned potentials relaxed some other structures of this formula and put them higher, and DFT didn't calculate them, so one may still be lower."]}, "run_times": {"this_property": ["Our DFT code, r²SCAN single point, 2 runs: 11 s (84 atoms, 1 k-point) and 12 s (14 atoms, 60 k-points) on 4 vCPUs (Intel Xeon).", "Our DFT code, r²SCAN single point, 4 runs (84 atoms, 1 k-point): from 13 s (charged cell) to 29 s (spin-polarised) on 16 vCPUs (Intel Xeon), summing to 93 s.", "Our DFT code, HSE06 single point with band energies (14 atoms, 30 k-points, bands at 1 k-point): 30 s on 16 vCPUs (AMD EPYC).", "Our DFT code, r²SCAN single point with band energies, 2 runs (14 atoms, 135 k-points): 13 s (bands at 4 k-points) and 14 s (bands at 16 k-points) on 4 vCPUs (Intel Xeon).", "Our DFT code, r²SCAN DFPT Γ-point phonons, permittivity and Born charges with their ground state (14 atoms, 60 k-points, further k-points of its own for the field's response): 68 s on 4 vCPUs (Intel Xeon 6975P-C).", "pydefect, finite-size charge corrections, 17 runs: 2 to 4 s each on 4 vCPUs (AMD EPYC), summing to 42 s.", "Its runs, timed or not, include those on the perfect crystal, and any on an element, but not those behind its hull of competing phases."]}}